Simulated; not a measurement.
{"step": "SiFN(CH3)2* → SiN(CH3)2* + F*", "face": "CoSi(100)", "about": "Part of a network of reactions for the thermal atomic layer deposition of CoSi on itself. The slab was cut from the crystal at rev-vdW-DF2's lattice (a = 4.419 Å), and is 7.5 Å thick, with its lowest 50% of atoms held and Co and Si outermost. In rev-vdW-DF2 it had the lowest surface energy, by only 1 to 3%, of 29 endings of 6 low-index faces that aren't polar, each in its smallest cell, at chemical potentials midway between those of the film's equilibria with its two neighbouring solids. In rev-vdW-DF2's tests of this slab with Cl, CO and an adatom, a finer k-mesh than the energies' moved an energy of adsorption by up to 0.008 eV (0.5%), a wider cell (where the site was the same) by 0.005 eV (0.3%), and more held layers by 0.01 eV (0.7%), where the percentages are of those energies' mean size. The clean slab has no moment in rev-vdW-DF2, but r²SCAN+rVV10 has a magnetic state that is 20 meV an atom lower, which isn't used.", "method": "Plane-wave PAW DFT in our DFT code. rev-vdW-DF2 made the structures and vibrations, from starts that learned potentials proposed, and r²SCAN+rVV10, optB88-vdW and RPBE are single points on those structures. optB88-vdW is close kin to rev-vdW-DF2, so their agreement shows little, and RPBE has no dispersion, so it binds large fragments too weakly. A star marks what is adsorbed. Each fragment is alone in its cell on a clean face, where a film that grows is crowded and rough. Energies are electronic, with no zero-point energy unless they say so. The slab is Co48Si48, with its lowest 48 atoms held, in a cell of 1.17 nm² by 25 Å, with a dipole correction. Its k-mesh is 2×2 shifted for structures and 3×3 for energies, which are extrapolated from a Gaussian smearing of 0.2 eV. Each energy had a search for lower electronic states. rev-vdW-DF2's also tested for a magnet, and the other methods have spin only where it found one. Wavenumbers are with the slab held still, so by the reduced mass the stretch of a bond to one of its atoms is too low, by up to about half where that atom is much the lighter. Reactants and products are each at their lowest found, and apart, from runs that aren't among those timed here. Atoms count as bonded within 1.22 times the sum of their covalent radii plus 0.1 Å, and hollows of different stacking aren't told apart.", "search": "The learned potential PET-MAD began 18 scans and 40 guesses with the bonds half made, and refined the lowest, which it also tried at 24 other places. Another learned potential climbed from 32 copies of the lowest tops. DFT tried 3 of the lowest paths, and a lower one may exist. Moves between sites and conformers are taken to be faster than the step. One calculator jumped between all these structures, which is the likely cause of any warning on its trajectory's energy.", "known_errors": ["Against 15 barriers of small molecules on Ru, Rh, Ir and NiAl, derived from measurements (three are those of functionals that match molecular beams, one of them RPBE), the mean absolute error was 0.41 eV (46% of the mean size) in rev-vdW-DF2, 0.50 (55%) in r²SCAN+rVV10, 0.35 (39%) in optB88-vdW and 0.16 (18%) in RPBE. On average rev-vdW-DF2 put the 7 from the gas 0.56 eV (77%) too low, the 5 splittings on the surface 0.29 eV (31%) too low and the 3 recombinations 0.28 eV (22%) too high. In rev-vdW-DF2, 29 differences between them of over 0.2 eV (0.87 on average) were 58% off, and 86% had the right sign. So rev-vdW-DF2 missed our pass mark (0.2 eV and 25%, with differences under 50% off and 85% right in sign). RPBE met it. Trends between faces are barely tested. No measured case had a halogen, a precursor or a large ligand, or was on Mo or a silicide.", "A random 162 steps were searched again on PET-MAD alone, about three times as hard and from another seed. In rev-vdW-DF2 its top was over 0.1 eV lower (about 14% of a typical barrier) in 24, and that much higher in 11. Only 10 of the lower ones were converged saddles that lead to the products, and those were at most 0.5 eV lower.", "As a test of the program alone, VASP made r²SCAN+rVV10 single points on the same structures for 1099 steps of smaller fragments without spin. Its barriers differed from our DFT code's by a mean 0.004 eV (0.6% of their mean size), and by at most 0.03."], "outcome": "The top is a saddle that was converged on DFT's forces, with a negative curvature along its mode. DFT relaxations from its two sides gave the structures before and after it. Those could stop at 0.05 eV/Å, so either may be a shelf and no true minimum.", "top_above_the_reactants_eV": {"rev-vdW-DF2": 0.72, "r²SCAN+rVV10": 0.85, "optB88-vdW": 0.71, "RPBE": 0.74, "range": "0.14 eV, 19% of their mean size (0.14 eV without RPBE)"}, "reaction_energy_eV": {"rev-vdW-DF2": 0.64, "r²SCAN+rVV10": 0.79, "optB88-vdW": 0.6, "RPBE": 0.56, "range": "0.23 eV, 36% of their mean size (0.19 eV without RPBE)", "signs": "agree"}, "rates": {"about": "By transition-state theory, at kT/h over the highest in free energy of the top and the two sides, with no tunnelling, diffusion or count of equivalent paths. Where two fragments meet, a constant is per site, and is to be multiplied by both coverages. The adsorbate's atoms vibrate harmonically on a rigid slab, with imaginary modes and those under 50 cm⁻¹ raised to that, which understates the entropy of what is loosely bound.", "°C": [200, 300, 400], "forward": {"rev-vdW-DF2_zero_point_change_to_the_top_eV": -0.02, "rev-vdW-DF2_prefactor_over_the_top_at_300_°C_per_s": "4.0e+12", "log10_rate_constant_per_s": {"rev-vdW-DF2": [5.2, 6.5, 7.4], "r²SCAN+rVV10": [3.7, 5.3, 6.4], "optB88-vdW": [5.3, 6.6, 7.5], "RPBE": [4.9, 6.3, 7.3], "range": [1.6, 1.3, 1.1], "range_without_RPBE": [1.6, 1.3, 1.1]}}, "backward": {"rev-vdW-DF2_zero_point_change_to_the_top_eV": 0.0, "rev-vdW-DF2_prefactor_over_the_top_at_300_°C_per_s": "2.0e+12", "log10_rate_constant_per_s": {"rev-vdW-DF2": [11.4, 11.6, 11.7], "r²SCAN+rVV10": [11.6, 11.7, 11.8], "optB88-vdW": [11.2, 11.4, 11.5], "RPBE": [10.4, 10.7, 11.0], "range": [1.2, 1.0, 0.8], "range_without_RPBE": [0.4, 0.3, 0.3]}}}, "in_rev-vdW-DF2": {"apart": {"SiFN(CH3)2*": "N to 1 Si; Si to 2 Co and 2 Si", "SiN(CH3)2*": "N to 1 Co; Si to 2 Co and 2 Si", "F*": "F to 1 Si"}, "along_the_path": {"before": {"eV_against_the_top_on_the_structures_mesh": -0.63, "parting_Si10–F11_Å": 1.63, "bonded": "N to 1 Co; Si to 2 Co and 1 Si"}, "top": {"eV_against_the_top_on_the_structures_mesh": 0.0, "parting_Si10–F11_Å": 2.21, "bonded": "N to 1 Co; Si to 3 Co and 1 Si; F to 1 Si"}, "after": {"eV_against_the_top_on_the_structures_mesh": -0.05, "parting_Si10–F11_Å": 2.77, "bonded": "N to 1 Co; Si to 3 Co and 1 Si; F to 1 Si"}}, "at_the_top": {"bonds_to_the_slab_Å": {"N5–Co(s)": [2.1], "Si10–Co(s)": [2.23, 2.35, 2.7], "Si10–Si(s)": [2.4], "F11–Si(s)": [1.78]}, "own_bonds_Å": {"C1–N5": 1.48, "N5–C6": 1.48, "N5–Si10": 1.87, "Si10–F11": 2.21}, "bader_charge_e": -0.37, "bader_charges_e": {"C1": 0.3, "N5": -1.29, "C6": 0.3, "Si10": 1.09, "F11": -0.88}, "work_function_eV": {"clean": 4.79, "with_it": 4.24}, "d_band_centre_of_the_bonded_atoms_when_clean_eV": -1.15, "largest_move_of_a_slab_atom_Å": 0.29, "wavenumbers_cm-1": "121i 96 103 156 171 197 223 247 262 288 324 375 411 419 546 894 1005 1072 1105 1129 1202 1386 1410 1420 1426 1439 1443 2908 2911 2982 2985 3008 3018", "structure_Å": "C1 0.00 0.00 2.96; H2 0.46 -0.99 3.10; H3 -1.00 -0.14 2.54; H4 -0.09 0.49 3.95; N5 0.85 0.81 2.05; C6 2.15 1.04 2.70; H7 2.62 0.06 2.91; H8 2.82 1.62 2.05; H9 2.02 1.59 3.65; Si10 -0.07 2.23 1.26; F11 1.48 3.72 1.77; Co(s) 0.93 0.00 0.11; Co(s) 0.45 2.42 -0.91; Si(s) -1.28 0.71 -0.15; Co(s) -1.97 2.93 0.05; Si(s) 2.03 3.99 0.10"}}, "run_times": ["a search for a fragment's poses with the learned potential PET-MAD (107 atoms): 1,060 s on 16 vCPUs (AMD EPYC).", "a search for a step's saddles with the learned potential PET-MAD (107 atoms): 1,355 s on 16 vCPUs (AMD EPYC).", "rev-vdW-DF2 search for a saddle and its ends in our DFT code, with the learned potential PET-MAD choosing the steps (107 atoms): 806 s on 16 vCPUs (AMD EPYC).", "rev-vdW-DF2 relaxation of a slab in our DFT code (96 atoms): 26 s on 16 vCPUs (AMD EPYC).", "rev-vdW-DF2 single point on a slab in our DFT code, with a search for lower electronic states, 3 runs (96 to 107 atoms): 18 to 451 s each on 16 vCPUs (AMD EPYC).", "r²SCAN+rVV10 single point on a slab in our DFT code, with a search for lower electronic states, 2 runs (96 to 107 atoms): 173 to 183 s each on 16 vCPUs (AMD EPYC).", "optB88-vdW single point on a slab in our DFT code, with a search for lower electronic states, 2 runs (96 to 107 atoms): 42 to 49 s each on 16 vCPUs (AMD EPYC).", "RPBE single point on a slab in our DFT code, with a search for lower electronic states, 2 runs (96 to 107 atoms): 36 to 77 s each on 16 vCPUs (AMD EPYC).", "searches for saddles and their ends with a learned potential, and not DFT (107 atoms): 29 s on one shared H100.", "rev-vdW-DF2 force constants of an adsorbate by finite differences in our DFT code, 2 runs (107 atoms): 541 to 577 s each on 16 vCPUs (AMD EPYC)."]}